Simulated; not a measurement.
{"film": "amorphous Ga–Zn oxide (Ga:Zn = 5:1)", "defect": "an oxygen vacancy", "method": "Plane-wave PAW DFT in VASP 6.6.1, with the potentials In_d, Ga_d_GW, Zn, O and H, at 450 eV, in a periodic amorphous cell of about 72 metal atoms, made self-consistent at the one k-point (¼, ¼, ¼). Each run begins with a rough one in PBEsol, which in a charged cell gives a BRMIX warning, as it starts from neutral atoms. Every run is a single point at a structure that r²SCAN relaxed in our DFT code, in a cell that a learned potential had quenched. A defect's structure is a minimum from a search about one site. It needn't be the lowest there, nor its charge the stable one. The cell has one defect for about 100 O, and a uniform background cancels any charge. Its O are matched to the perfect film's by the least movement, which also names any vacant site, and a distance from the defect is from the nearest of that site and its H. The O K edge is the absorption of X-rays by one O's 1s electron, in the dipole approximation, as the mean of three polarisations. The cell is made self-consistent, without spin, with a whole 1s electron or half of one taken from that O and from the cell, in the meta-GGA r²SCAN or LAK. With that density held, the empty levels are found at four special k-points. A line's energy is its level, plus the cost in total energy of the whole hole in the same functional, plus one constant for each method, which puts crystalline ZnO's highest peak at 537.6 eV, the median of seven published spectra, which span 1.1 eV. Lines are Gaussians, 1 eV wide at half height, and there are no vibrations or excitations of a second electron. Everything is for 528 to 548 eV. The edge is where the cross-section first reaches 0.25 Mb, the mean energy is weighted by it, and a peak is a maximum that stands out by 3% of the highest. An initial-state shift is the depth of r²SCAN's 1s level with no hole, less the mean in the perfect cell. For that, the levels of the half of the atoms that lie furthest from the defect are aligned with the perfect cell's. The O is the hydroxyl's, or at a vacancy the one within 4 Å whose level the vacancy changes most, up or down. It's compared with the O at the same site of the perfect film. A film's spectrum would be the mean over all its O. In, Ga and Zn count as bonded to O within 2.65, 2.35 and 2.5 Å, and to H within 2.45, 2.2 and 2.25, and H to O within 1.3.", "film's_making": "The film is modelled by 8 cubic, periodic and stoichiometric cells of 174 atoms, with no surface and no hydrogen of their own. A learned potential cooled each from a melt, at 10 K/ps from 1,900 to 700 K, at no pressure. r²SCAN relaxed the cells to zero pressure, though a cube keeps a shear stress of about 1 GPa, and aged them: it put a vacancy (neutral, and +2) or a proton at each O, or a hydride beside each metal atom, relaxed, undid that and relaxed again, and kept any form that was over 0.04 eV lower with no O–O or metal–metal bond. A wider search can still find lower ones. A sputtered or ALD film isn't made so, and its structure may differ.", "known_errors": "At three sites in r²SCAN with a whole hole, a 3×3×3 mesh in place of the four k-points changed the cross-section by 1% on average, and moved the edge and peaks by at most 0.1 eV, though a faint peak can come or go. No larger cell was tried, and no second code has repeated a spectrum.", "lab_check": "Six measured peaks of crystalline β-Ga₂O₃, In₂O₃ and Mg(OH)₂ were compared with our nearest ones. On the scale that we had fixed beforehand, from the highest peaks of ZnO and MgO, r²SCAN's with a whole hole were 1.0 eV off on average, or 30% of the peaks' spacing, which misses our bar of 15%. That matched different peaks of MgO, so after seeing the spectra we set the scale here on ZnO alone. On it the miss is 0.5 eV (15%) with a whole hole in either functional, which is no fresh test. Half a hole does as well on the oxides, but gives no separate first peak in the hydroxide. The heights weren't checked, and we found no measured spectrum of a film like these or of a defect.", "series": "O K edges: oxygen vacancies in amorphous Ga–Zn oxide (Ga:Zn = 5:1)", "cell": {"name": "cell 7, site 167", "atoms_with_no_defect": "Ga60 Zn12 O102", "side_Å": 12.86, "film's_density_g/cm³": 5.2}, "charge": "0", "metals_about_the_vacant_site_in_the_perfect_film": "Ga2Zn", "atoms_within_4_Å_of_the_defect_or_described_below,_by_their_numbers_in_this_cell,_xyz_in_Å": "the vacant site: 0.00 0.00 0.00; Ga 58: 0.71 -1.14 0.54; Ga 13: -1.52 -0.39 0.03; Zn 60: 1.34 1.68 0.71; O 118: 2.19 -0.10 1.01; O 168: 0.93 2.04 -1.19; O 98: -2.30 1.28 -0.16; O 87: 1.25 -2.14 -0.95; Ga 25: 1.61 0.64 -2.22; O 107: -1.83 -1.52 -1.52; O 84: 0.13 1.57 2.37; O 122: 0.12 -2.01 2.14; O 137: 0.33 -0.52 -2.90; Ga 30: -0.22 -2.33 -2.16; O 76: -2.66 -1.22 1.29; Zn 70: -1.99 2.10 -1.81; O 143: 3.22 0.23 -1.56; Ga 6: -1.61 -1.69 2.73; Ga 38: 1.19 0.87 3.68", "O": "atom 168", "is": "the most changed O within 4 Å", "neighbours_(and_how_many_O_each_metal_has)": "Ga at 1.87 Å (4 O), Ga at 1.87 Å (4 O), Zn at 1.97 Å (4 O)", "from_the_defect_Å": 2.53, "in_the_perfect_film": "Ga at 1.83 Å (4 O), Ga at 1.84 Å (4 O), Zn at 2.02 Å (5 O)", "moved_from_there_Å": 0.22, "initial-state_shift_in_r²SCAN_eV": 0.5, "of_which_the_change_from_the_perfect_film_eV": 0.49, "absorption_in_the_perfect_film": {"cross-section_in_Mb_at_every_0.5_eV_from_528_eV": {"r²SCAN, whole hole": "0.00 0.00 0.00 0.00 0.00 0.00 0.00 0.02 0.06 0.17 0.35 0.55 0.84 1.20 1.36 1.26 1.06 0.94 0.83 0.75 0.68 0.61 0.62 0.61 0.56 0.50 0.46 0.46 0.49 0.46 0.37 0.33 0.32 0.35 0.41 0.42 0.40 0.40 0.39 0.37 0.38", "r²SCAN, half a hole": "0.00 0.00 0.00 0.00 0.00 0.00 0.01 0.03 0.09 0.18 0.26 0.37 0.58 0.92 1.14 1.22 1.22 1.12 1.02 1.00 0.94 0.89 0.85 0.82 0.75 0.64 0.62 0.67 0.65 0.54 0.45 0.39 0.40 0.46 0.50 0.48 0.48 0.47 0.45 0.44 0.44", "LAK, whole hole": "0.00 0.00 0.00 0.00 0.00 0.00 0.00 0.02 0.07 0.19 0.37 0.59 0.92 1.27 1.35 1.17 0.96 0.87 0.76 0.69 0.63 0.58 0.60 0.59 0.54 0.47 0.44 0.44 0.47 0.45 0.37 0.33 0.32 0.36 0.42 0.42 0.39 0.39 0.38 0.36 0.36"}, "peaks_in_eV_(and_Mb)": {"r²SCAN, whole hole": "535.0 (1.36), 545.3 (0.43)", "r²SCAN, half a hole": "535.7 (1.23), 541.7 (0.68), 544.9 (0.50)", "LAK, whole hole": "534.8 (1.36), 542.1 (0.48), 545.2 (0.43)"}, "edge_eV": {"r²SCAN, whole hole": 532.73, "r²SCAN, half a hole": 532.91, "LAK, whole hole": 532.67}, "mean_energy_eV": {"r²SCAN, whole hole": 538.84, "r²SCAN, half a hole": 539.31, "LAK, whole hole": 538.78}}, "absorption_with_the_defect": {"cross-section_in_Mb_at_every_0.5_eV_from_528_eV": {"r²SCAN, whole hole": "0.00 0.00 0.00 0.00 0.00 0.00 0.00 0.01 0.03 0.10 0.25 0.59 1.04 1.28 1.32 1.34 1.21 1.01 0.92 0.78 0.66 0.60 0.57 0.56 0.53 0.48 0.46 0.46 0.47 0.45 0.37 0.31 0.28 0.25 0.26 0.33 0.36 0.36 0.36 0.34 0.32", "r²SCAN, half a hole": "0.00 0.00 0.00 0.00 0.00 0.00 0.00 0.02 0.05 0.12 0.25 0.43 0.67 0.91 1.16 1.38 1.34 1.20 1.13 1.11 1.03 0.90 0.83 0.77 0.70 0.63 0.62 0.66 0.65 0.55 0.45 0.39 0.32 0.31 0.36 0.40 0.41 0.41 0.39 0.36 0.36", "LAK, whole hole": "0.00 0.00 0.00 0.00 0.00 0.00 0.00 0.01 0.04 0.11 0.28 0.66 1.11 1.31 1.32 1.27 1.10 0.95 0.86 0.72 0.61 0.56 0.54 0.55 0.53 0.48 0.44 0.44 0.45 0.43 0.37 0.31 0.28 0.25 0.27 0.33 0.35 0.35 0.34 0.33 0.31"}, "peaks_in_eV_(and_Mb)": {"r²SCAN, whole hole": "535.4 (1.34), 546.1 (0.36)", "r²SCAN, half a hole": "535.6 (1.40), 541.7 (0.66), 546.1 (0.41)", "LAK, whole hole": "534.8 (1.32), 545.9 (0.35)"}, "edge_eV": {"r²SCAN, whole hole": 532.99, "r²SCAN, half a hole": 533.01, "LAK, whole hole": 532.93}, "mean_energy_eV": {"r²SCAN, whole hole": 538.55, "r²SCAN, half a hole": 539.0, "LAK, whole hole": 538.5}}, "change_from_the_perfect_film_eV": {"edge": {"r²SCAN, whole hole": 0.26, "r²SCAN, half a hole": 0.09, "LAK, whole hole": 0.27}, "mean energy": {"r²SCAN, whole hole": -0.28, "r²SCAN, half a hole": -0.31, "LAK, whole hole": -0.28}}, "run_times": ["r²SCAN ground state, with core levels and field gradients, in VASP, 2 runs (173 to 174 atoms): 693 to 826 s each on 16 vCPUs (AMD EPYC).", "r²SCAN single point with a core hole, and its absorption at that density, in VASP, 2 runs (173 to 174 atoms): 1,367 to 1,632 s each on 16 vCPUs (AMD EPYC, Intel Xeon).", "r²SCAN single point with half a core hole, and its absorption at that density, in VASP, 2 runs (173 to 174 atoms): 1,770 to 2,056 s each on 16 vCPUs (AMD EPYC, Intel Xeon).", "LAK single point with a core hole, and its absorption at that density, in VASP, 2 runs (173 to 174 atoms): 1,848 to 2,186 s each on 16 vCPUs (AMD EPYC).", "LAK ground state, with core levels and field gradients, in VASP, 2 runs (173 to 174 atoms): 458 to 648 s each on 16 vCPUs (AMD EPYC, Intel Xeon)."]}